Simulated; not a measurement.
{"formula": "VP4O12", "space_group": "C2/c", "property": "Bader charges", "method": {"name": "r²SCAN+U (U = 1 eV on V), with Bader's analysis of the density", "program": "our DFT code", "known_error": "In our tests on over 100 crystals, our DFT code's and VASP's mean charges of an element differed by 0.01 e in the median, and by about 0.3 e at most, in perchlorates, where our DFT code's match a calculation with all the electrons."}, "notes": ["Sites are numbered by element in the order of the structure's list, and are given only where an element's atoms differ by 0.05 e or more.", "A Bader charge is not an oxidation state: in a salt it's usually smaller, and in an alloy it also counts how the atoms share the space.", "Our own script averages the atoms' charges, and gives any maximum of the density on a bond between two like atoms of a non-metal or metalloid to those atoms.", "The remaining notes are on the crystal's structure and ground state.", "r²SCAN+U can choose the wrong magnetic order, or give one to a crystal that really has none.", "A U can give moments to a compound with one d electron that really has none, as it does the metal SrVO₃, and VO₂, whose ions really pair."], "caution": "The crystal's structure or ground state is in some doubt; see the notes after the results.", "values": {"mean_charges_e": {"V": 2.34, "P": 3.87, "O": -1.48}, "charges_of_unlike_sites_e": {"P1": 3.84, "P2": 3.9, "O1": -1.58, "O2": -1.58, "O3": -1.47, "O4": -1.36, "O5": -1.46, "O6": -1.45, "O7": -1.58}, "mean_basin_volumes_Å3": {"V": 6.8, "P": 2.9, "O": 16.2}}, "structure": {"cell": {"a": 9.253, "b": 13.603, "c": 7.477, "beta": 112.54}, "sites": [["V", "4e", 0, 0.1365, 0.25], ["P", "8f", 0.0509, 0.3373, 0.0918], ["P", "8f", 0.1376, 0.0786, 0.6992], ["O", "4e", 0, 0.391, 0.25], ["O", "4e", 0, 0.8743, 0.25], ["O", "8f", 0.0633, 0.3465, 0.604], ["O", "8f", 0.1073, 0.2341, 0.1791], ["O", "8f", 0.1197, 0.031, 0.1905], ["O", "8f", 0.1441, 0.1259, 0.5212], ["O", "8f", 0.212, 0.3933, 0.1211]], "relaxed_in": "r²SCAN+U (U = 1 eV on V)", "starting_structure": "a calculated one from the Alexandria database"}, "ground_state": {"method": "r²SCAN+U", "program": "our DFT code", "energy_above_hull_meV_per_atom": 29, "magnetic_order": "antiferromagnetic", "kind_of_order_is_decided_in_this_method": false}, "notes_on_the_results": {"notes": ["The remaining notes are on the crystal's structure and ground state.", "Another structure of this formula, one from the Materials Project in space group Pbcn, lies 10 meV per atom below the crystal.", "The magnetic order is undecided, since the lowest states are too close to rank with confidence.", "The gap depends on the order: in r²SCAN+U and on the same k-points, another state, with a net moment of 1.0 μB per formula unit, has a gap that is 0.15 eV narrower."]}, "run_times": {"this_property": ["Our DFT code, r²SCAN+U single point with Bader charges (34 atoms, 96 k-points, spin-polarised): 2.5 min on 16 vCPUs (Intel Xeon)."]}}